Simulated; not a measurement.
{"defect": "a vacancy of N", "place": "4.4 Å inside the electrode from interface 1", "stack": "amorphous SiO₂ between TaN(001) electrodes with 4.0 more O per nm²", "series": ["A vacancy of N, in a stack of amorphous SiO₂ between TaN(001) electrodes with 4.0 more O per nm², by its depth"], "model": "The clean cell has 281 atoms and an area of 126 Å², with sides of 11.2 and 11.2 Å. It repeats the electrode and the oxide with no vacuum, so it's a shorted capacitor with two interfaces, whose outer planes of metal are 19.9 Å apart. The electrode is 5 atomic planes of stoichiometric rock-salt TaN(001). It has r²SCAN's lattice. The oxide has 5 O atoms beyond its formula for each interface. The learned potential PET-MAD melted the oxide and cooled it over 19 ps to its bulk's density, with springs that kept the electrode whole, the silica fully bonded and the layers from mixing. r²SCAN took the lowest of 3 such stacks, tried 28 local disturbances on it (none of the last round lowered it by over 0.06 eV), and relaxed its atoms and period. It is one model, and a real interface has many structures. A barrier comes from a straight line through the oxide's inner potentials, extended towards the metal, though in a glass they can bend. ", "method": "Plane-wave PAW DFT, with waves that fade out about a cutoff of 510 eV and end at 561, a shifted 2×2×1 k-mesh and 0.2 eV of Gaussian smearing, extrapolated to none. The meta-GGA r²SCAN relaxed all the atoms. The screened hybrid HSE06, the meta-GGA LAK and the GGA PBEsol are single points on its structures. Each functional's last run had a search for lower electronic states, and a free spin unless a note says otherwise. A hybrid gives the oxide the widest gap of these, and is the least suited to the metal. The learned potential PET-MAD relaxed 16 starts at this site. r²SCAN relaxed 1 of the resulting forms. Before r²SCAN's lowest form was chosen, another learned potential relaxed 64 distortions of the best so far, which gave no new form to try. The lattice is the clean stack's. Every formation energy includes r²SCAN's step to a 4×4×1 mesh, which is +0.05 eV. The oxide's band edges are its bulk's in the same functional, lined up by the potential at its inner atoms. A glass's lie in the tails of its bands. The cell is neutral, so any charge on the defect comes from the electrodes, whose Fermi level sets it. Every value is for this cell's 8.0 × 10¹³ defects per cm², with no correction to a lone defect. Inside the oxide that density favours smaller charges, lowers a positive defect's levels and raises a negative one's. No value has vibrations or temperature.", "known_errors": "Against 10 measured barriers for electrons, in stacks with stoichiometric interfaces, HSE06 was 1.34 eV off on average (42% of their size), mostly too low. That failed our check, as it did no better between like cases than predicting no change. Against 8 measured barriers for electrons, in stacks with oxidised interfaces, HSE06 was 0.80 eV off on average (25% of their size), mostly too low. That failed our check, as it did no better between like cases than predicting no change. A defect's shift of the barrier had the measured sign in 9 of 9 cases in HSE06, as a median over sites, though 7 of those medians were under 0.1 eV. No formation energy or size of a shift was checked. Where this model's barriers differ from a real gate's, a defect inside the oxide can take another charge there, and its energy differs by about its charge times that. In r²SCAN, doubling the cell's area (at one k-point) lowered the formation energies of charged defects inside the oxide by 0.07 to 0.21 eV in HfO₂ (four cases, averaging 3.5% of their mean size) and by 0.4 to 0.5 eV in SiO₂ (three, 23%). It moved two in amorphous Al₂O₃ by −0.1 and +0.7 eV, the second of which had rebuilt the small cell's glass, and two at an interface by up to 0.06 eV. A harder search, from other random starts, agreed within 0.02 eV in 22 of 23 sampled cases, and lowered one O vacancy in a glass by 1.4 eV (23%). Both used only PET-MAD. Further starts from another learned potential lowered 5 of 50 cases by over 0.1 eV, by a median of 0.4 eV (19%) and up to 4.8, and the method says whether this case had those. No search annealed, so a lower form can still be missed, above all in a glass.", "conventions": "A formation energy exchanges atoms with N₂ molecules. Edges and peaks count from the Fermi level, and the near atoms' places from the defect, with z rising through the oxide from interface 1 to 2. The barrier runs from the Fermi level to the oxide's conduction edge. The bands' shift fades towards a far electrode because the two are shorted. The barrier's shift follows that of the bands back to the nearer interface, and a positive one raises the electrode's effective work function.", "the_site_in_the_clean_stack_in_r²SCAN": [{"atom": "N70", "bonds_angstrom": ["Ta 2.20", "Ta 2.21", "Ta 2.22", "Ta 2.23", "Ta 2.23", "Ta 2.25"], "bader_charge": -1.84}], "formation_energy_eV": {"HSE06": -0.13, "LAK": -0.28, "r²SCAN": 0.31, "PBEsol": 0.92}, "electron_barrier_of_the_clean_interface_eV": {"HSE06": 3.34, "LAK": 2.73, "r²SCAN": 3.01, "PBEsol": 2.63}, "shift_of_that_barrier_eV": {"HSE06": -0.17, "LAK": -0.16, "r²SCAN": -0.15, "PBEsol": -0.14}, "agreement_of_the_functionals": {"formation_energy": "opposite signs, with a spread of 1.20 eV, or 293% of its mean size", "shift_of_the_barrier": "the same sign in all, with a spread of 0.03 eV, or 19% of its mean size"}, "relaxed_structure": {"r²SCAN": {"bonds_angstrom": {"Ta102": {"N91": 2.19, "N82": 2.22, "N92": 2.24, "N122": 2.27, "N99": 2.29, "Ta64": 2.84}, "Ta77": {"N69": 2.21, "N99": 2.22, "N75": 2.23, "N47": 2.24, "N59": 2.26}, "Ta50": {"N40": 2.22, "N18": 2.23, "N39": 2.25, "N47": 2.28, "N30": 2.31}, "Ta73": {"N69": 2.18, "N39": 2.24, "N62": 2.27, "N61": 2.33, "N91": 2.34}, "Ta74": {"N62": 2.19, "N92": 2.19, "N54": 2.23, "N63": 2.28, "N40": 2.3}, "Ta64": {"N59": 2.22, "N30": 2.23, "N54": 2.25, "N60": 2.25, "N82": 2.31, "Ta102": 2.84}}, "distances_across_the_vacancy_angstrom": {"Ta50–Ta64": {"now": 2.88, "clean": 2.82}, "Ta102–Ta74": {"now": 2.84, "clean": 2.87}, "Ta74–Ta64": {"now": 2.86, "clean": 2.9}, "Ta102–Ta64": {"now": 2.84, "clean": 3.1}, "Ta77–Ta50": {"now": 2.87, "clean": 3.1}, "Ta50–Ta74": {"now": 2.87, "clean": 3.11}}, "largest_move_of_a_host_atom_angstrom": {"within 5 Å": 0.48, "beyond": 0.74}, "near_atoms_angstrom": {"Ta73": [1.84, 0.46, -0.04], "Ta77": [0.27, -1.9, -0.01], "Ta102": [-0.15, 0.08, 2.02], "Ta50": [-0.15, 0.07, -2.04], "Ta74": [-0.53, 2.04, 0.0], "Ta64": [-2.12, -0.33, 0.02], "N69": [2.46, -1.62, 0.12], "N91": [1.99, 0.45, 2.3], "N39": [2.03, 0.53, -2.27], "N99": [0.36, -2.15, 2.2], "N47": [0.43, -2.12, -2.23], "N62": [1.55, 2.71, -0.15], "N59": [-1.91, -2.54, 0.0], "N92": [-0.54, 2.28, 2.18], "N40": [-0.57, 2.24, -2.29], "N30": [-2.41, -0.39, -2.19], "N82": [-2.3, -0.39, 2.32], "N54": [-2.74, 1.83, 0.12], "N75": [0.85, -4.06, -0.1], "N61": [4.11, 0.97, 0.02], "N18": [-0.13, 0.09, -4.27], "N122": [-0.09, 0.08, 4.29], "N63": [-1.0, 4.27, -0.14], "N60": [-4.32, -0.78, 0.22]}}}, "electrons": {"HSE06": {"oxide_edges_nearest_the_defect_in_the_clean_stack_eV": {"valence": -4.13, "conduction": 3.34}, "bader_charges": {"Ta102": 1.44, "Ta77": 1.51, "Ta50": 1.44, "Ta73": 1.41, "Ta74": 1.57, "Ta64": 1.4}, "their_changes_from_the_clean_stack": {"Ta102": -0.59, "Ta77": -0.25, "Ta50": -0.46, "Ta73": -0.7, "Ta74": -0.21, "Ta64": -0.28}, "spin_on_the_near_atoms_muB": 0.0, "shift_of_the_oxide's_bands_eV_by_distance_from_that_interface": {"4 Å": -0.14, "7 Å": -0.11, "10 Å": -0.12, "13 Å": -0.06, "16 Å": -0.03}}, "LAK": {"oxide_edges_nearest_the_defect_in_the_clean_stack_eV": {"valence": -3.49, "conduction": 2.73}, "bader_charges": {"Ta102": 1.5, "Ta77": 1.55, "Ta50": 1.5, "Ta73": 1.45, "Ta74": 1.6, "Ta64": 1.44}, "their_changes_from_the_clean_stack": {"Ta102": -0.6, "Ta77": -0.28, "Ta50": -0.47, "Ta73": -0.71, "Ta74": -0.23, "Ta64": -0.3}, "spin_on_the_near_atoms_muB": 0.0, "shift_of_the_oxide's_bands_eV_by_distance_from_that_interface": {"4 Å": -0.13, "7 Å": -0.1, "10 Å": -0.11, "13 Å": -0.06, "16 Å": -0.02}}, "r²SCAN": {"oxide_edges_nearest_the_defect_in_the_clean_stack_eV": {"valence": -3.36, "conduction": 3.01}, "bader_charges": {"Ta102": 1.43, "Ta77": 1.49, "Ta50": 1.43, "Ta73": 1.39, "Ta74": 1.54, "Ta64": 1.38}, "their_changes_from_the_clean_stack": {"Ta102": -0.58, "Ta77": -0.26, "Ta50": -0.45, "Ta73": -0.67, "Ta74": -0.21, "Ta64": -0.27}, "spin_on_the_near_atoms_muB": 0.0, "shift_of_the_oxide's_bands_eV_by_distance_from_that_interface": {"4 Å": -0.13, "7 Å": -0.1, "10 Å": -0.11, "13 Å": -0.06, "16 Å": -0.03}}, "PBEsol": {"oxide_edges_nearest_the_defect_in_the_clean_stack_eV": {"valence": -3.0, "conduction": 2.63}, "bader_charges": {"Ta102": 1.35, "Ta77": 1.41, "Ta50": 1.35, "Ta73": 1.32, "Ta74": 1.46, "Ta64": 1.32}, "their_changes_from_the_clean_stack": {"Ta102": -0.54, "Ta77": -0.25, "Ta50": -0.43, "Ta73": -0.62, "Ta74": -0.21, "Ta64": -0.26}, "spin_on_the_near_atoms_muB": 0.0, "shift_of_the_oxide's_bands_eV_by_distance_from_that_interface": {"4 Å": -0.12, "7 Å": -0.09, "10 Å": -0.11, "13 Å": -0.06, "16 Å": -0.04}}}, "run_times": ["search of the defect's forms with the learned potential PET-MAD (280 atoms): 229 s on 16 vCPUs (AMD EPYC).", "relaxation with r²SCAN, 3 runs (280 to 281 atoms): 135 to 1,531 s each on 16 vCPUs (AMD EPYC, Intel Xeon).", "single point with r²SCAN, 4 runs (280 to 281 atoms): 427 to 1,069 s each on 32 vCPUs (AMD EPYC).", "relaxations with a learned potential, and not DFT (280 atoms): 16 s on one shared H100.", "single point with HSE06, 2 runs (280 to 281 atoms): 192 to 198 s each on one H200.", "single point with LAK, 2 runs (280 to 281 atoms): 858 to 1,049 s each on 32 vCPUs (AMD EPYC).", "single point with PBEsol, 2 runs (280 to 281 atoms): 390 to 579 s each on 32 vCPUs (AMD EPYC)."]}